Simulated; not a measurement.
{"material": "amorphous SiO₂/largely crystalline HfO₂ with an oxide layer of 75% Ba and 25% Rb", "family": "dipole layers between amorphous silica and largely crystalline hafnia", "design": {"dopant": "Ba", "codopant": "Rb", "share": 25}, "added_cations_1e14_per_cm2": {"Ba": 5.44, "Rb": 1.81}, "method": "Learned potentials made this structure. NEP89 quenched the two films, and PET-MAD relaxed them, and then, with every mass set to 25 u, melted the middle of the stack at 5000 K, held it at 3200 K for 4.5 ps, cooled it to 1400 K in 9 ps and then to 100 K, and relaxed it. r²SCAN at 500 eV (PAW, Γ point, dipole correction) then relaxed it for up to 12 steps, towards 0.12 eV/Å. Atoms tagged 0 stayed where the potentials put them, and those tagged 2 moved as one body. The undoped stacks' and crystalline oxides' values were calculated beforehand in the DFT code, with the same PAW files. A threshold shift is the vacuum step of a blank, which is the same stack with a layer of HfO₂, less this stack's.", "check_against_measurements": "This method missed its check: for six elements, differences between mean shifts were 0.32 V off, where 0.25 was allowed and predicting no change gives 0.44. That supports a large change's direction, and not its size. The other quantities are unchecked. No measured shift was compared for Ba. No measured shift was compared for Rb.", "limits": "There is no silicon channel, gate metal or fixed charge, and the layer was put at the interface by hand. The potentials have no explicit long-range electrostatics. PET-MAD's energies favour large dipoles more than r²SCAN's do, so it probably exaggerates differences between layers. The slab's free faces can set its gap. The melt's height is fixed by an assumed volume for each oxide, which the added thickness mostly repeats.", "note": "This is one small glass. Its step scatters from glass to glass by 0.6 to 1.2 V, depending on the layer, so only the mean of many is a prediction. A state's shares are as the DFT code divides it among the atoms, and another division would give other shares.", "zero_of_the_shifts": "The blank only adds HfO₂ to HfO₂, which should shift nothing, yet its vacuum step lies 0.26 ± 0.05 V from that of the stack with no layer, for an unknown cause. So the zero of these shifts is unsure by about that much, and those from the blank were mostly more negative than the measured ones.", "threshold_shift_of_all_cells_V": {"mean": -1.419, "standard_error": 0.091, "cells": 123, "mean_from_the_stack_with_no_layer": -1.155}, "r2SCAN": {"vacuum_step_hafnia_less_silica_eV": 0.372, "slab_gap_eV": 3.377, "highest_filled_state_shares": {"Si": 0.0, "O": 0.92, "Hf": 0.04, "Rb": 0.01, "Ba": 0.04}, "lowest_empty_state_shares": {"Si": 0.37, "O": 0.6, "Hf": 0.0, "Rb": 0.02, "Ba": 0.01}, "threshold_shift_V": -1.639, "largest_force_left_eV_per_angstrom": 0.066, "dopants": {"Ba": {"effective_coordination_number": 4.75, "oxygen_bond_angstrom": 2.625, "share_of_its_oxygens_on_Si": 0.44, "share_of_its_oxygens_on_Hf": 0.61}, "Rb": {"effective_coordination_number": 6.11, "oxygen_bond_angstrom": 2.949, "share_of_its_oxygens_on_Si": 0.79, "share_of_its_oxygens_on_Hf": 0.21}}, "Si_O_Si_bridges": 43, "oxygens_on_one_Si": 10, "O_O_bonds": 0}, "structure_from_the_learned_potentials": {"cell_angstrom": [10.5, 10.5, 30.0], "elements": "Si O Si O O O O O O Si O O Si O O O Si O O O Si O O O Si O O O O O Si O Si Si Si Si Si Si O O O O O Si Si O O O Si O O Si O Si Si O O Si O Si O O O O Si O O O O O Si O O O O Hf O O O O Hf O O Hf O Hf Hf O O O O O Hf O Hf O Hf O Hf Hf Hf O Hf O Hf O Hf O Hf O O Hf O O Hf O Hf O O O O O O Hf Hf Hf Hf O O O O Hf O O O O O O O O O Hf O O Rb Ba O Rb Ba O O Ba O O Ba Ba O O Ba", "tags": "110101100111101110000000111110101111000111001001001010011001101110010001122221121222121211112112111212122211222112112211121112211222222211112212111111111111111", "positions_angstrom": [[9.395, 3.36, 12.773], [9.364, 1.75, 12.43], [9.562, 9.841, 6.728], [9.324, 7.558, 9.962], [8.583, 8.67, 6.12], [2.107, 1.779, 12.236], [3.521, 1.258, 14.331], [3.155, 3.699, 8.283], [9.185, 4.072, 6.024], [4.025, 5.375, 12.696], [3.792, 8.777, 10.526], [1.28, 8.312, 9.841], [7.727, 7.396, 9.856], [2.905, 9.26, 8.016], [9.846, 9.98, 10.973], [6.283, 3.304, 10.391], [2.809, 8.052, 9.438], [1.441, 1.63, 7.719], [7.373, 2.01, 6.203], [2.531, 6.176, 7.733], [7.741, 3.559, 6.654], [5.068, 5.57, 8.013], [2.299, 7.861, 5.793], [6.284, 1.317, 8.474], [2.38, 0.598, 13.414], [1.506, 2.937, 10.039], [1.109, 0.379, 14.383], [5.541, 5.112, 12.075], [7.435, 0.054, 12.084], [8.574, 0.166, 7.745], [6.931, 9.003, 12.434], [7.752, 3.458, 8.31], [3.894, 8.568, 12.166], [7.176, 2.403, 9.382], [6.83, 4.668, 11.187], [8.778, 0.646, 11.386], [7.122, 0.737, 7.218], [2.515, 6.272, 6.116], [0.587, 4.054, 7.739], [2.796, 9.642, 12.745], [0.384, 3.858, 12.221], [3.393, 6.427, 9.777], [2.121, 0.061, 5.815], [1.067, 1.28, 6.15], [5.741, 9.272, 17.151], [4.037, 5.784, 5.639], [10.129, 0.573, 5.816], [0.281, 7.778, 12.219], [3.575, 5.255, 8.568], [0.416, 9.106, 7.24], [8.13, 4.153, 12.041], [7.108, 8.424, 6.819], [7.204, 8.558, 17.28], [5.492, 5.781, 6.453], [1.964, 9.177, 6.69], [6.975, 8.261, 10.973], [5.312, 9.11, 12.699], [1.657, 3.068, 8.455], [7.347, 8.009, 8.379], [1.755, 3.254, 11.62], [7.278, 5.833, 10.14], [6.373, 9.893, 6.66], [3.672, 6.992, 12.55], [2.956, 4.344, 11.868], [10.444, 8.389, 10.818], [0.985, 2.749, 5.441], [1.237, 5.369, 5.568], [8.33, 1.571, 10.113], [6.233, 7.219, 6.187], [6.572, 4.59, 6.127], [0.334, 4.105, 6.138], [7.783, 8.399, 13.608], [5.362, 9.732, 18.712], [2.31, 8.221, 22.738], [0.547, 3.287, 24.554], [4.059, 7.107, 23.025], [5.804, 5.701, 22.54], [4.402, 8.276, 17.071], [4.086, 9.614, 20.789], [7.563, 0.48, 24.49], [5.758, 0.398, 20.4], [4.055, 3.291, 24.552], [0.553, 0.478, 24.496], [4.052, 1.856, 23.027], [9.351, 4.122, 18.83], [0.559, 7.104, 23.032], [9.36, 5.428, 20.415], [7.551, 3.29, 24.55], [7.681, 6.876, 20.888], [0.576, 6.835, 20.772], [9.688, 9.232, 19.352], [5.7, 4.368, 18.673], [9.301, 4.44, 24.127], [9.157, 1.596, 18.851], [5.787, 5.494, 20.404], [2.297, 0.444, 22.542], [9.137, 0.38, 20.4], [0.652, 8.15, 16.815], [7.472, 3.013, 18.904], [2.301, 4.439, 24.127], [2.446, 0.377, 20.442], [5.803, 2.972, 22.732], [0.645, 7.91, 18.708], [4.051, 5.731, 24.493], [0.549, 1.854, 23.025], [4.065, 8.539, 24.554], [7.775, 8.061, 19.191], [2.131, 9.326, 19.146], [5.804, 4.441, 24.121], [7.558, 8.54, 24.552], [5.809, 8.224, 22.73], [4.007, 8.173, 19.348], [0.551, 1.285, 20.764], [9.302, 5.7, 22.546], [2.275, 5.424, 20.397], [7.495, 3.207, 16.946], [9.312, 9.692, 24.123], [9.312, 8.222, 22.738], [4.026, 1.661, 20.849], [3.95, 3.078, 16.886], [7.418, 9.646, 20.388], [0.564, 8.537, 24.559], [7.514, 4.382, 20.51], [4.034, 3.0, 18.889], [0.558, 2.884, 18.934], [7.554, 1.856, 23.021], [5.812, 9.689, 24.122], [9.297, 6.733, 18.74], [4.007, 6.866, 20.923], [5.806, 0.447, 22.54], [7.55, 5.732, 24.499], [7.559, 7.107, 23.026], [4.055, 0.48, 24.495], [2.3, 2.968, 22.742], [9.307, 0.447, 22.535], [2.295, 5.696, 22.544], [2.49, 6.784, 18.808], [5.784, 1.787, 18.924], [0.559, 4.238, 20.656], [5.826, 7.074, 19.098], [0.553, 5.729, 24.504], [2.31, 9.69, 24.127], [7.508, 1.629, 20.892], [9.301, 2.974, 22.733], [9.095, 1.014, 16.127], [9.176, 4.942, 16.442], [9.407, 3.606, 14.334], [3.881, 0.904, 9.826], [5.733, 2.253, 15.208], [0.439, 2.951, 16.991], [4.049, 4.362, 20.554], [2.758, 10.432, 16.608], [5.61, 10.479, 16.142], [3.971, 4.95, 14.239], [10.167, 8.606, 14.356], [1.907, 3.29, 15.073], [2.236, 4.134, 18.784], [2.385, 1.548, 18.805], [4.497, 5.728, 16.719]]}, "structure_after_r2SCAN": {"cell_angstrom": [10.5, 10.5, 30.0], "elements": "Si O Si O O O O O O Si O O Si O O O Si O O O Si O O O Si O O O O O Si O Si Si Si Si Si Si O O O O O Si Si O O O Si O O Si O Si Si O O Si O Si O O O O Si O O O O O Si O O O O Hf O O O O Hf O O Hf O Hf Hf O O O O O Hf O Hf O Hf O Hf Hf Hf O Hf O Hf O Hf O Hf O O Hf O O Hf O Hf O O O O O O Hf Hf Hf Hf O O O O Hf O O O O O O O O O Hf O O Rb Ba O Rb Ba O O Ba O O Ba Ba O O Ba", "tags": "110101100111101110000000111110101111000111001001001010011001101110010001122221121222121211112112111212122211222112112211121112211222222211112212111111111111111", "positions_angstrom": [[9.356, 3.419, 12.734], [9.379, 1.811, 12.375], [9.562, 9.841, 6.728], [9.322, 7.6, 9.992], [8.583, 8.67, 6.12], [2.068, 1.893, 12.215], [3.363, 1.426, 14.379], [3.155, 3.699, 8.283], [9.185, 4.072, 6.024], [4.026, 5.49, 12.633], [3.78, 8.839, 10.502], [1.281, 8.284, 9.838], [7.732, 7.413, 9.853], [2.905, 9.26, 8.016], [9.909, 10.042, 10.895], [6.234, 3.333, 10.344], [2.815, 8.074, 9.438], [1.441, 1.63, 7.719], [7.373, 2.01, 6.203], [2.531, 6.176, 7.733], [7.741, 3.559, 6.654], [5.068, 5.57, 8.013], [2.299, 7.861, 5.793], [6.284, 1.317, 8.474], [2.292, 0.726, 13.408], [1.489, 3.0, 10.034], [0.986, 0.402, 14.276], [5.503, 5.226, 11.93], [7.602, -0.065, 12.203], [8.574, 0.166, 7.745], [6.906, 8.933, 12.431], [7.752, 3.458, 8.31], [3.87, 8.682, 12.151], [7.153, 2.409, 9.383], [6.803, 4.709, 11.118], [8.82, 0.646, 11.395], [7.122, 0.737, 7.218], [2.515, 6.272, 6.116], [0.587, 4.054, 7.739], [2.824, 9.817, 12.692], [0.324, 3.963, 12.175], [3.411, 6.453, 9.759], [2.121, 0.061, 5.815], [1.067, 1.28, 6.15], [5.614, 9.446, 17.024], [4.037, 5.784, 5.639], [10.129, 0.573, 5.816], [0.273, 7.889, 12.257], [3.575, 5.255, 8.568], [0.416, 9.106, 7.24], [8.084, 4.164, 11.963], [7.108, 8.424, 6.819], [7.068, 8.699, 17.161], [5.492, 5.781, 6.453], [1.964, 9.177, 6.69], [6.928, 8.275, 10.93], [5.304, 9.218, 12.643], [1.657, 3.068, 8.455], [7.347, 8.009, 8.379], [1.713, 3.362, 11.619], [7.304, 5.844, 10.067], [6.373, 9.893, 6.66], [3.643, 7.104, 12.519], [2.915, 4.456, 11.852], [10.461, 8.433, 10.827], [0.985, 2.749, 5.441], [1.237, 5.369, 5.568], [8.242, 1.528, 10.14], [6.233, 7.219, 6.187], [6.572, 4.59, 6.127], [0.334, 4.105, 6.138], [7.613, 8.145, 13.585], [5.214, 9.982, 18.546], [2.182, 8.499, 22.625], [0.419, 3.566, 24.44], [3.931, 7.385, 22.912], [5.676, 5.979, 22.426], [4.297, 8.418, 16.957], [3.973, 9.879, 20.638], [7.435, 0.759, 24.377], [5.625, 0.667, 20.253], [3.927, 3.57, 24.438], [0.425, 0.757, 24.383], [3.924, 2.134, 22.914], [9.262, 4.357, 18.745], [0.431, 7.383, 22.918], [9.247, 5.688, 20.322], [7.422, 3.568, 24.436], [7.565, 7.154, 20.777], [0.43, 7.11, 20.675], [9.549, 9.486, 19.264], [5.612, 4.628, 18.642], [9.173, 4.718, 24.013], [8.99, 1.831, 18.704], [5.67, 5.776, 20.328], [2.169, 0.722, 22.428], [8.992, 0.654, 20.279], [0.548, 8.459, 16.737], [7.36, 3.309, 18.817], [2.173, 4.717, 24.014], [2.342, 0.64, 20.321], [5.674, 3.25, 22.618], [0.509, 8.158, 18.639], [3.923, 6.009, 24.38], [0.421, 2.132, 22.911], [3.937, 8.818, 24.44], [7.672, 8.322, 19.096], [1.98, 9.571, 19.067], [5.676, 4.719, 24.008], [7.43, 8.818, 24.438], [5.681, 8.502, 22.617], [3.871, 8.399, 19.216], [0.429, 1.568, 20.603], [9.174, 5.978, 22.433], [2.148, 5.683, 20.304], [7.344, 3.664, 16.843], [9.184, 9.97, 24.009], [9.184, 8.5, 22.625], [3.912, 1.937, 20.726], [3.947, 3.503, 16.797], [7.276, 9.929, 20.239], [0.435, 8.815, 24.446], [7.414, 4.653, 20.423], [3.921, 3.301, 18.798], [0.449, 3.112, 18.885], [7.426, 2.134, 22.907], [5.684, 9.967, 24.008], [9.18, 6.974, 18.62], [3.883, 7.135, 20.809], [5.678, 0.726, 22.426], [7.422, 6.011, 24.385], [7.43, 7.385, 22.913], [3.927, 0.759, 24.382], [2.172, 3.246, 22.628], [9.179, 0.725, 22.422], [2.167, 5.974, 22.43], [2.317, 7.038, 18.734], [5.677, 2.052, 18.769], [0.431, 4.5, 20.59], [5.718, 7.329, 19.009], [0.425, 6.007, 24.39], [2.182, 9.968, 24.014], [7.375, 1.908, 20.768], [9.173, 3.252, 22.62], [9.079, 1.328, 15.98], [9.245, 5.148, 16.363], [9.296, 3.666, 14.285], [3.903, 0.988, 9.992], [5.648, 2.419, 15.214], [0.363, 3.154, 16.924], [3.927, 4.636, 20.461], [2.538, 10.476, 16.536], [5.548, 10.601, 15.955], [4.086, 5.056, 14.162], [9.965, 8.755, 14.357], [2.018, 3.604, 15.158], [2.093, 4.353, 18.729], [2.327, 1.772, 18.654], [5.134, 5.951, 16.496]]}, "run_times": ["melt and quench of 2 cells with the learned potential PET-MAD, 64 runs (159 atoms): 1,761 to 6,635 s each on 4 vCPUs (AMD EPYC, Intel Xeon).", "r²SCAN relaxation, 123 runs (159 atoms): 126 to 4,817 s each on 16 vCPUs (AMD EPYC, Intel Xeon).", "HSE06 single point, 4 runs (159 atoms): 655 to 1,001 s each on 16 vCPUs (Intel Xeon)."]}